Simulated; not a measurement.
{"formula": "ZnGa2Al4", "space_group": "P2_1/m", "property": "optical response and colour of a metal", "method": {"name": "r²SCAN", "program": "dft", "known_error": "In our tests on 21 metals, its reflectance near 633 nm missed the measured one by 4 percentage points in the median, but by 19 to 28 in copper, TiN and AuAl₂, and in an earlier test by 38 in VN."}, "notes": ["The spectrum is that of independent particles, without local fields or spin–orbit coupling. The free electrons' damping isn't calculated, but taken as 0.1 eV. The transitions between bands are smeared by 0.1 eV, and their lifetimes, which would smooth peaks and dips, are left out.", "A reflectance is a flat surface's at normal incidence, and the colour is that of its mirror reflection in daylight. They and ε are means over polarisations. The film is free-standing and has that mean ε, and the sunlight is AM1.5G. The sphere is far smaller than the wavelength, and a value for a range is a mean over photon energy.", "The lowest plasmon is taken as the first energy at which ε₁ rises through zero with an ε₂ under 2, or under 5 if that zero is sharp. The strongest peak of energy loss can lie far higher. Over 8 eV ε₁ often grazes zero, so the plasmon can be many eV wide, and another zero could have counted. Its energy hasn't been tested against measurement."], "caution": "The crystal's structure or ground state is in some doubt; see the notes after the results.", "values": {"unscreened_plasma_energy_of_free_electrons_eV": 9.27, "least_unscreened_plasma_energy_over_polarisations_eV": 8.73, "polarisation_of_plasmon_and_onset": "in the direction in which the crystal conducts best", "lowest_plasmon_eV": 14.65, "interband_onset_eV": null, "reflectance_percent": {"450 nm": 91, "550 nm": 91, "633 nm": 91, "650 nm": 91}, "permittivity_at_633_nm": {"ε1": -52, "ε2": 19}, "interband_ε2": {"0.5 eV": 274, "0.75 eV": 139, "1 eV": 84, "1.25 eV": 55, "1.5 eV": 35, "2 eV": 17, "3 eV": 6.1, "5 eV": 1.4}, "plasmonic_quality_−ε1/ε2_at_633_nm": 2.7, "colour_CIELAB": {"L*": 96, "a*": 0, "b*": 0, "C*": 0}, "sunlight_absorbed_by_an_opaque_piece_percent": 9, "daylight_through_a_10_nm_film_percent": 10, "width_of_hyperbolic_range_eV": 0.0, "absorption_of_a_small_sphere_in_water_um2_per_um3": {"400 to 700 nm": 2.7, "700 to 1350 nm": 0.64}, "mean_interband_ε2_from_800_to_2500_nm": 102}, "structure": {"cell": {"a": 6.74, "b": 5.617, "c": 6.854, "beta": 114.96}, "sites": [["Zn", "2e", 0.2676, 0.25, 0.0668], ["Ga", "2e", 0.4964, 0.25, 0.4919], ["Ga", "2e", 0.7377, 0.25, 0.9291], ["Al", "2e", 0.0652, 0.25, 0.3325], ["Al", "2e", 0.9362, 0.25, 0.6627], ["Al", "4f", 0.3246, 0.001, 0.7497]], "relaxed_in": "r²SCAN", "starting_structure": "a calculated one from the Alexandria database"}, "ground_state": {"method": "r²SCAN", "program": "dft", "energy_above_hull_meV_per_atom": 116, "magnetic_order": "none"}, "notes_on_the_results": {"notes": ["The free electrons' plasma energy is 9.27 eV (10.1 at 41° from c, 9.0 at 16° from a and 8.7 along b). The plasmon is given for light polarised in the direction in which the crystal conducts best. With the transitions between bands, the lowest plasmon lies at 14.65 eV, where that polarisation's ε₁ rises through zero and ε₂, with the free electrons' part, is 0.13.", "For light polarised in the direction in which the crystal conducts best, the ε₂ of the transitions between bands is already over 1 at 0.3 eV, the lowest energy that is looked at, so no onset is given. A clear window, in which it stays under 1 just above the plasmon, is looked for only where the plasmon lies under 5 eV.", "At 633 nm, depending on the polarisation, the reflectance runs from 89 to 94%, a contrast of 5 points.", "The absorption of a small sphere of it in water has no strong, clear peak between 0.5 and 5 eV, but rises to 30 μm² per μm³ by 5 eV. The sphere's plasmon needs ε₁ near −3.5 and a small ε₂.", "The remaining notes are on the crystal's structure and ground state.", "The crystal's relaxation moved far from the starting structure.", "Another structure of this formula, one from Alexandria in space group R-3m, lies 50 meV per atom below the crystal."]}, "run_times": {"this_property": ["r²SCAN single point with independent-particle optics (14 atoms, 240 k-points, 60-point k-mesh for the optics, 122 bands, k·p interpolation between the k-points): 31 s on 16 vCPUs (AMD EPYC)."]}}